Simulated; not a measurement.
{"formula": "DyMn2O5", "space_group": "Pbam", "property": "surface energy and band edges", "of": {"face": "(1 1 0)", "terminations": ["half a plane of O, with Mn at 0.69 Å beneath it as cut", "half a plane of O, with Mn at 0.27 Å, 2 O at 0.51 Å and Dy at 0.66 Å beneath it as cut"]}, "method": {"name": "r²SCAN+U (U = 1.7 eV on Mn) on a slab, with HSE06 for the band edges that are marked so", "program": "our DFT code"}, "notes": ["The cut leaves half of one plane on each side, and a face that ends in a whole plane can have very different values.", "The cut breaks 12.6 Dy–O (2.32 to 2.46 Å) and 7.9 Mn–O (1.91 to 2.02 Å) bonds per nm², for the two new faces together.", "The slab's two sides differ, so its energy and stress are their means, and any pair of numbers is in the order of the terminations.", "In the slab's middle, the orbitals that have a U started from the crystal's own filling. Near its faces they went on from a thinner slab's, which had started from that too. The free atoms were slightly shaken. The outer ions' other fillings weren't searched, and one may lie lower.", "The slab is bare and stoichiometric. A learned potential (PET-OMat) chose its cut and starting positions, from which r²SCAN+U relaxed it, with its middle held.", "The remaining notes are on the crystal's structure and ground state.", "Dy is calculated as trivalent, with its 4f electrons held in the core, so their moment and levels are left out. Its PAW file is pslibrary's, regenerated with an added f projector that was set by agreement with VASP.", "In our tests on oxides, the gap in r²SCAN with a U missed measured ones by 0.5 eV on average, and was about as often too wide as too narrow.", "r²SCAN+U can choose the wrong magnetic order, or give one to a crystal that really has none."], "caution": "Some of these results are doubtful; see the notes after them.", "values": {"mean_surface_energy_J_per_m2": null, "ionisation_energy_eV": null, "electron_affinity_eV": null}, "structure": {"cell": {"a": 7.243, "b": 8.485, "c": 5.684}, "sites": [["Dy", "4g", 0.1369, 0.3287, 0], ["Mn", "4e", 0, 0, 0.2546], ["Mn", "4h", 0.0869, 0.6509, 0.5], ["O", "4f", 0, 0.5, 0.271], ["O", "4g", 0.163, 0.056, 0], ["O", "4h", 0.1513, 0.0676, 0.5], ["O", "8i", 0.1055, 0.7939, 0.2423]], "relaxed_in": "r²SCAN+U (U = 1.7 eV on Mn)", "starting_structure": "a calculated one from the Materials Project", "slab": {"atoms": 192, "thickness_A": 16.5, "surface_cell": {"a": 5.68, "b": 22.31, "gamma": 90.0}}}, "ground_state": {"method": "r²SCAN+U", "program": "our DFT code", "energy_above_hull_meV_per_atom": 0, "magnetic_order_without_4f_moments": "antiferromagnetic"}, "notes_on_the_results": {"notes": ["The slab, or the cell that it's set against, may not have kept the crystal's state of spins and orbitals, since the slab has under a quarter of that cell's gap. So its figures are unreliable, and none is given as a value."], "on_the_method": {"known_error": "None applies, since it gives no value."}}, "run_times": {"this_property": ["The learned potential PET-OMat, first guess at the structure, which DFT may not use (64 atoms): 19 s on 4 vCPUs (AMD EPYC).", "The learned potential PET-OMat, screening and relaxations of candidate slabs, 5 runs: from 12 s (at most 96 atoms) to 10 min (at most 200 atoms, 8 faces) on 16 vCPUs, summing to 17 min.", "Our DFT code, r²SCAN+U relaxation in a fixed cell, 13 runs (spin-polarised): from 2.0 min (128 atoms, 3 k-points, cell with vacuum, 6 steps) to 34 min (192 atoms, 4 k-points, cell with vacuum, 7 steps) on 16 vCPUs, summing to 2.1 h.", "Our DFT code, r²SCAN+U single point, 24 runs (spin-polarised): from 20 s (64 atoms, 24 k-points) to 22 min (192 atoms, 10 k-points, cell with vacuum) on 16 vCPUs, summing to 2.5 h.", "Our DFT code, r²SCAN+U single point, 5 runs (spin-polarised, cell with vacuum): from 15 min (128 atoms, 80 k-points) to 63 min (192 atoms, 30 k-points) on 32 vCPUs, summing to 2.8 h.", "Our DFT code, r²SCAN+U single point with band energies, 5 runs (spin-polarised): from 29 s (64 atoms, 12 k-points, bands at 1 k-point) to 34 min (128 atoms, 20 k-points, bands at 29 k-points, cell with vacuum) on 16 vCPUs, summing to 96 min.", "Our DFT code, HSE06 single point with band energies (64 atoms, 8 k-points, bands at 3 k-points, spin-polarised): 29 min on 32 vCPUs (Intel Xeon).", "Our DFT code, HSE06 single point, 3 runs (128 atoms, 3 k-points, spin-polarised, cell with vacuum): 98 min to 7.8 h each on 32 vCPUs, summing to 15 h.", "Our DFT code, HSE06 single point, unfinished (64 atoms, 9 k-points, spin-polarised, cell with vacuum): 20 h on 16 vCPUs (Intel Xeon).", "Together these used 1023 vCPU-hours.", "These runs were for 6 cuts of its faces together."]}}